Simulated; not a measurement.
{"material": "amorphous Ta₇₁Ti₂₉ oxide", "nominal_atomic_percent": {"O": 70.19, "Ta": 21.16, "Ti": 8.64}, "how_its_cells_were_made": "The learned potential PET-MAD-S 1.6 cooled 6 melts of about 104 atoms (starting temperature 3900 to 4500 K) at 86 to 98 K/ps, with its pressure corrected to DFT's, to 45% of their starting temperature, and then to 300 K in a few ps. VASP, in r²SCAN+rVV10 without spin, then relaxed each glass's atoms and volume at 0 K. Springs kept the hot anions from pairing. So fast a quench leaves more disorder than a real glass has, and the composition may really crystallise or unmix.", "cell": "Number 2 of 6. One cell's values scatter about the glass's.", "atoms_in_the_cell": {"O": 73, "Ta": 22, "Ti": 9}, "structure": {"method": "A learned potential's quench, last relaxed in r²SCAN+rVV10 by our DFT code.", "cubic_cell_side_angstrom": 11.128, "positions_angstrom": {"O": [[1.9, 6.39, 6.34], [7.7, 1.12, 9.44], [4.54, 1.1, 0.54], [0.0, 7.01, 9.05], [2.57, 10.18, 5.81], [10.25, 10.92, 1.02], [1.92, 0.0, 0.32], [1.8, 3.22, 4.42], [8.08, 6.52, 9.58], [1.8, 8.59, 8.07], [10.66, 1.82, 10.09], [8.28, 9.45, 3.11], [9.18, 8.74, 8.62], [7.84, 4.14, 5.18], [6.32, 2.39, 3.27], [1.46, 2.08, 7.92], [6.99, 5.74, 0.83], [5.91, 8.45, 2.09], [5.68, 5.95, 6.41], [1.73, 5.83, 3.59], [6.72, 10.01, 9.43], [10.1, 2.82, 4.23], [1.35, 0.17, 3.26], [4.86, 1.38, 9.19], [5.84, 7.6, 10.53], [10.33, 5.87, 4.9], [4.38, 4.85, 4.07], [3.26, 9.21, 2.18], [6.97, 8.01, 7.72], [6.67, 2.38, 0.1], [8.38, 8.99, 0.26], [3.61, 1.08, 6.68], [6.23, 4.49, 9.63], [8.32, 3.9, 2.42], [10.65, 8.22, 6.34], [10.06, 6.44, 0.01], [3.68, 4.81, 10.1], [8.43, 10.17, 6.67], [6.01, 0.48, 6.6], [6.48, 6.08, 3.79], [0.55, 7.72, 1.6], [4.11, 7.32, 8.43], [6.8, 11.03, 0.98], [2.23, 4.39, 1.47], [1.49, 8.48, 4.21], [0.7, 1.04, 5.58], [4.98, 8.67, 5.41], [0.11, 9.39, 10.11], [8.64, 1.05, 2.65], [8.69, 6.9, 2.4], [5.17, 3.28, 6.0], [8.1, 1.46, 5.38], [4.26, 10.85, 4.11], [8.83, 4.23, 10.77], [9.04, 3.96, 8.45], [5.02, 4.21, 1.21], [1.47, 6.0, 11.1], [9.17, 6.24, 7.29], [3.69, 2.45, 2.66], [10.65, 4.95, 2.06], [7.84, 7.87, 5.12], [2.59, 8.32, 10.71], [2.12, 2.38, 10.65], [0.35, 4.33, 9.47], [9.65, 1.53, 7.62], [4.62, 9.6, 7.66], [4.11, 6.67, 1.0], [0.4, 2.16, 1.96], [4.47, 9.98, 10.6], [10.83, 3.88, 6.71], [2.66, 10.95, 8.88], [0.28, 10.67, 7.66], [6.97, 2.59, 7.75]], "Ta": [[10.95, 2.8, 8.33], [4.42, 8.52, 0.9], [8.01, 0.84, 7.1], [7.24, 7.64, 3.27], [0.37, 1.07, 0.45], [7.54, 3.18, 9.56], [0.57, 1.92, 3.95], [9.74, 5.67, 9.32], [0.65, 7.75, 10.86], [6.12, 0.43, 10.37], [5.27, 7.71, 7.0], [8.22, 2.5, 3.75], [8.49, 10.49, 1.65], [5.39, 5.67, 11.0], [3.31, 9.05, 9.0], [2.97, 4.11, 3.23], [7.61, 8.38, 9.82], [8.76, 8.25, 6.69], [2.53, 10.01, 3.79], [8.87, 5.3, 1.31], [5.35, 2.47, 1.66], [0.82, 6.95, 5.13]], "Ti": [[1.74, 0.44, 6.99], [9.45, 4.83, 6.07], [5.96, 4.74, 5.14], [4.49, 10.55, 5.9], [0.97, 5.9, 1.88], [2.11, 4.32, 10.61], [3.13, 0.87, 10.36], [0.01, 9.05, 8.28], [5.11, 1.99, 7.23]]}}, "density": {"method": "The volume that VASP's r²SCAN+rVV10 gave after the learned potential's quench.", "known_error": "It was 4% from the measured density (root mean square) in 45 oxide glasses and dense films.", "g_per_cm3": 6.72}, "thermal_conductivity": {"method": "Calculated by the harmonic theory of Allen and Feldman, in r²SCAN+rVV10 without spin, by our plane-wave PAW DFT code. That relaxed the cell's atoms again at its volume, to 0.003 eV/Å, and found its force constants by perturbation theory, at 500 eV and Γ. They were interpolated to 4×4×4 wavevectors, with the long-ranged forces of the Born charges. A mode's diffusivity sums its couplings to the others by the heat flux, and we gave that sum's delta function a Gaussian's standard deviation of 1.1 meV, which is four spacings of the lower half of the modes. The modes have Bose–Einstein statistics, and the structure is frozen at every temperature. Anharmonicity, the long free paths of sound waves, any electrons' heat and a film's interfaces are left out.", "known_error": "It usually reads low, and it failed its check on films. For about 55 bulk oxide glasses at room temperature, it gave a median 0.8 of the measured value, and 0.65 to 1.1 for eight in ten. About a quarter of those were measured as diffusivities, which we multiplied by our own heat capacities. For 19 oxide and nitride films the median was 0.8 too, but that range was 0.5 to 1.6, and it predicted the changes between one laboratory's films no better than assuming none. In–Zn and In–Ga–Zn oxides read 0.45 to 0.75, and no oxide of Hf or Zr could be checked. Other temperatures are nearly unchecked, and the cold values can be much lower still, as Si₃N₄'s was at 100 K.", "at_300_k_w_per_m_k": 0.734, "along_x_y_and_z_at_300_k_w_per_m_k": [0.719, 0.777, 0.706], "by_temperature_w_per_m_k": {"100 K": 0.368, "150 K": 0.508, "200 K": 0.608, "250 K": 0.681, "300 K": 0.734, "400 K": 0.804, "500 K": 0.845, "600 K": 0.87}}, "dielectric_response": {"method": "Perturbation theory in r²SCAN+rVV10 by our DFT code, on a shifted 2×2×2 mesh, with the ions' part from the harmonic modes at Γ. One soft mode can dominate that part in a cell.", "known_error": "These weren't themselves checked against measurements. In 356 oxide cells both constants were a median 2% above those of a method in VASP, whose static constant erred by about 25% against measured oxides. That one was 1.6 to 1.8 times too high for five of nine films with much La or Zr, and only 0.4 to 0.6 of the four highest measured constants, those of Nb₂O₅, SrTa₂O₆, LaLuO₃ and a bismuth borate.", "electronic_dielectric_constant": 4.59, "static_dielectric_constant": 25.7, "mean_born_charges_e": {"O": -2.55, "Ta": 6.35, "Ti": 5.19}}, "run_times": ["r²SCAN+rVV10 relaxation, perturbation theory with a field and Allen–Feldman sums in our DFT code (104 atoms): 636 s on 16 vCPUs (AMD EPYC)."]}